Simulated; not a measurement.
{"formula": "Li2CoW2O8", "space_group": "P-1", "property": "band gap and magnetic moments under pressure", "method": {"name": "r²SCAN+U (U = 2.3 eV on Co and 3 eV on W), from cells of slightly less and more volume with the shape and atoms relaxed, at 0 K", "program": "dft", "known_error": "In our tests of r²SCAN on nine mostly stiff crystals without moments, the gap's dE/d ln V was on average 1.0 eV from the measured one and its dE/dP 7 meV per GPa, though a soft crystal's error per GPa can be many times that, and those tests say nothing of a magnet's slopes."}, "notes": ["The slopes leave out spin–orbit coupling, which can change them.", "The remaining notes are on the crystal's structure and ground state.", "In our tests on oxides, the gap in r²SCAN with a U missed measured ones by 0.5 eV on average, and was about as often too wide as too narrow.", "r²SCAN+U can choose the wrong magnetic order, or give one to a crystal that really has none."], "structure": {"cell": {"a": 4.924, "b": 5.623, "c": 5.865, "alpha": 108.88, "beta": 91.54, "gamma": 115.61}, "sites": [["Li", "2i", 0.4692, 0.9301, 0.2549], ["Co", "1a", 0, 0, 0], ["W", "2i", 0.2366, 0.4657, 0.6658], ["O", "2i", 0.0137, 0.7522, 0.1922], ["O", "2i", 0.0507, 0.7215, 0.6663], ["O", "2i", 0.4571, 0.2769, 0.5432], ["O", "2i", 0.4697, 0.2414, 0.0781]], "relaxed_in": "r²SCAN+U (U = 2.3 eV on Co and 3 eV on W)", "starting_structure": "a measured one from the Crystallography Open Database"}, "values": {"gap_slope_with_pressure_meV_per_GPa": -20.8, "gap_slope_with_log_volume_eV": 2.46, "least_direct_gap_slope_with_log_volume_eV": 2.46, "log_moment_slope_with_log_volume": 0.03, "hydrostatic_bulk_modulus_GPa": 118}, "ground_state": {"method": "r²SCAN+U", "program": "dft", "energy_above_hull_meV_per_atom": 0, "band_gap_eV": 3.29, "band_gap_with_spin_orbit_eV": 3.24, "magnetic_order": "antiferromagnetic"}, "notes_on_the_results": {"notes": ["With 2% less and more volume (steps of 0.02 in ln V), and the shape and atoms relaxed, in the same magnetic order, the pressure changes by +2.52 and −2.22 GPa, which is a bulk modulus of 118 GPa. Each 1% of volume changes a by 0.33%, b by 0.39% and c by 0.36%, and the angles too.", "The r²SCAN+U gap changes by −49 meV when squeezed and by +49 meV when stretched, so dE/d ln V is 2.46 eV and dE/dP is −20.8 meV per GPa.", "The gap stays direct, so the least direct gap has nearly the same slope.", "The integral of the spin density's size, which is 0.23 μB per atom, changes by −0.07% when squeezed and by +0.06% when stretched, so d ln m/d ln V is 0.03."]}, "run_times": {"this_property": ["r²SCAN+U relaxation in a fixed cell, 9 runs (26 atoms, 160 k-points, spin-polarised): from 66 s (4 steps) to 2.4 min (5 steps) on 16 vCPUs (AMD EPYC), summing to 15 min.", "r²SCAN+U single point with band energies, 3 runs (26 atoms, 160 k-points, spin-polarised): from 45 s (bands at 70 k-points) to 67 s (bands at 96 k-points) on 16 vCPUs (AMD EPYC), summing to 2.7 min.", "Together these used 4.7 vCPU-hours."]}}